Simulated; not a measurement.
{"formula": "C4H6N10", "space_group": "P2_1/c", "property": "relaxed structure and formation energy", "method": {"name": "r²SCAN+rVV10", "program": "dft", "known_error": "On molecular and organic crystals with hydrogen in our tests, none with a Hubbard U, it put 14 formation energies 0.1 eV per atom below their measured enthalpies, and made volumes 5% too small, on average. Its competing phases and elements may have used any of our builds. Put on one zero, their energies agreed within 0.13 meV per atom in nine of ten, but about one magnetic run in fifty ended in another state."}, "notes": ["The hull is built from a list of measured and predicted phases of these elements, in the same method. Most of those were relaxed by a learned potential and then loosely by DFT, which in a few left the potential's cell as it was.", "The formation energy leaves out zero-point energy, which matters with so much hydrogen, and in our tests those of compounds rich in N–H bonds lay 0.06 to 0.19 eV per atom below their measured enthalpies.", "The cohesive energy is relative to free atoms, and not to free molecules.", "An organic compound can lie far above the hull and still keep, since its bonds change only over high barriers.", "The groups are judged by their atoms' distances, and leave out bonds to metals.", "A label such as C1 counts that element's sites, in the structure's order.", "The formation energy is relative to graphite, H₂ molecules and N₂ molecules.", "Our list of phases has no other structure of this formula, so none was compared."], "caution": "Some of these results are doubtful; see the notes after them.", "structure": {"cell": {"a": 3.461, "b": 12.066, "c": 8.725, "beta": 105.26}, "sites": [["C", "4e", 0.2222, 0.215, 0.3727], ["C", "4e", 0.2764, 0.1112, 0.8863], ["H", "4e", 0.0729, 0.0532, 0.3286], ["H", "4e", 0.217, 0.7244, 0.3603], ["H", "4e", 0.3599, 0.0839, 0.5165], ["N", "4e", 0.0186, 0.1283, 0.7455], ["N", "4e", 0.0131, 0.7397, 0.7616], ["N", "4e", 0.2678, 0.1055, 0.4006], ["N", "4e", 0.3751, 0.0039, 0.9322], ["N", "4e", 0.4121, 0.2051, 0.9688]], "relaxed_in": "r²SCAN+rVV10", "before_relaxation": {"source": "a measured one from the Crystallography Open Database", "space_group": "P2_1/c", "cell": {"a": 3.56, "b": 12.128, "c": 8.921, "beta": 106.73}, "sites": [["C", "4e", 0.2125, 0.2165, 0.3742], ["C", "4e", 0.2713, 0.1113, 0.887], ["H", "4e", 0.095, 0.062, 0.336], ["H", "4e", 0.1703, 0.7231, 0.3358], ["H", "4e", 0.389, 0.085, 0.494], ["N", "4e", 0.0124, 0.1266, 0.7482], ["N", "4e", 0.0192, 0.7392, 0.7572], ["N", "4e", 0.2541, 0.1072, 0.4035], ["N", "4e", 0.3744, 0.0031, 0.9328], ["N", "4e", 0.4053, 0.2045, 0.9698]]}}, "values": {"formation_energy_eV_per_atom": 0.0, "energy_above_hull_meV_per_atom": 182, "cohesive_energy_eV_per_atom": 4.64, "band_gap_eV": 1.59, "gap_is_direct": true, "least_direct_gap_eV": 1.59, "density_g_per_cm3": 1.83, "volume_Å3_per_atom": 8.79, "magnetic_order": "none", "covalent_groups_of_non_metals_per_formula_unit": {"C4H6N10": 1}, "dimensions_of_bonding": 0, "is_polar": false, "nearest_neighbours_Å": {"H–N": 1.01, "N–N": 1.27, "C–N": 1.33}, "neighbours": {"C1 and C2": "3 N at 1.33 to 1.37 Å", "H1": "1 N at 1.01 Å, facing 1 N at 2.28 Å (N–H···N 143°)", "H2": "1 N at 1.05 Å, facing 1 N at 1.71 Å (N–H···N 163°)", "H3": "1 N at 1.01 Å, facing 1 N at 2.63 Å (N–H···N 120°)", "N1 and N4": "1 C at 1.33 to 1.37 Å and 1 N at 1.27 to 1.35 Å (C–N–N 103 to 113°)", "N2": "1 H at 1.05 Å, 1 N at 1.35 Å and 1 C at 1.35 Å (N–N–C 110°)", "N3": "2 H at 1.01 Å (116° apart) and 1 C at 1.34 Å", "N5": "2 C at 1.33 and 1.36 Å (103° apart)"}, "lowest_mixture_of_other_formulas": [{"formula": "C3H6N6", "space_group": "P2_1/c", "share_of_atoms": 0.75, "formation_energy_eV_per_atom": -0.23}, {"formula": "N2", "space_group": "P4_2/mnm", "share_of_atoms": 0.2, "formation_energy_eV_per_atom": -0.047, "structure_is_from": "the Materials Project"}, {"formula": "C", "share_of_atoms": 0.05}], "energy_above_that_mixture_meV_per_atom": 182}, "measured": ["Measured at 193 K: a = 3.560 Å, b = 12.128 Å, c = 8.921 Å and β = 106.73° (Hou et al., New Journal of Chemistry, 2024; COD 7063271). The relaxed volume is 4.7% smaller. In the measured cell, the relaxed fractional coordinates put every atom but H within 0.07 Å of its measured place, and every H within 0.26 Å. A measured place of H is often rough, above all where it was found with X-rays, which hardly see H and put it too near the atom that it is bonded to.", "Measured: volume 9.22 Å³/atom (193 K, diffraction)."], "notes_on_the_results": {"notes": ["DFT reaches this structure both by itself and after a learned potential has taken the relaxation's first steps. No distortion of lower symmetry was looked for, except any that an order of spins or orbitals brings, so the crystal may be unstable against one.", "Through its 3 N, each C shares a corner with 1 C (C–N–C 103°).", "The strongest bonds, judged by their lengths, form separate C₄H₆N₁₀ groups, and the shortest contact between those is H–N at 1.71 Å. Between atoms other than H it is N–N at 2.73 Å.", "The relaxed crystal is itself among the listed phases, and the Materials Project or the COD lists a sample in its space group.", "No moments survive from a start with parallel spins.", "The band gap is direct, at Γ. The valence bands are as high at a point near k = (0.05, 0, 0.25), to within 0.01 eV. Here k is in the reciprocal axes of the conventional cell.", "In our tests on crystals of molecules, so narrow a gap in r²SCAN+rVV10 was typically 25 to 40% narrower than HSE06's, which may itself be too narrow."]}, "run_times": {"relaxation_and_ground_state": ["The learned potential PET-MAD, first guess at the structure, which DFT may not use (40 atoms): 19 s on 4 vCPUs (AMD EPYC).", "r²SCAN+rVV10 single point, 2 runs (40 atoms, 24 k-points, spin-polarised): 9 s each on 16 vCPUs (AMD EPYC).", "r²SCAN+rVV10 relaxation, 4 runs (40 atoms): from 12 s (20 k-points, 10 steps) to 18 s (24 k-points, 15 steps) on 16 vCPUs (AMD EPYC), summing to 57 s.", "r²SCAN+rVV10 single point with band energies, 2 runs (40 atoms, 28 k-points): 5 s (bands at 6 k-points) and 14 s (bands at 98 k-points) on 16 vCPUs (AMD EPYC).", "Together these used 26 vCPU-minutes."]}}